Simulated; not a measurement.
{"formula": "LiRh2Si", "space_group": "Fm-3m", "property": "Bader charges", "method": {"name": "r²SCAN, with Bader's analysis of the density", "program": "our DFT code", "known_error": "In our tests on over 100 crystals, our DFT code's and VASP's mean charges of an element differed by 0.01 e in the median, and by about 0.3 e at most, in perchlorates, where our DFT code's match a calculation with all the electrons."}, "notes": ["A Bader charge is not an oxidation state: in a salt it's usually smaller, and in an alloy it also counts how the atoms share the space.", "Our own script averages the atoms' charges, and gives any maximum of the density on a bond between two like atoms of a non-metal or metalloid to those atoms.", "Electrons between the atoms, as in an electride, count as an atom's unless the density has a maximum there."], "structure": {"cell": {"a": 5.743}, "sites": [["Li", "4a", 0, 0, 0], ["Rh", "8c", 0.25, 0.25, 0.25], ["Si", "4b", 0.5, 0.5, 0.5]], "relaxed_in": "r²SCAN", "starting_structure": "a calculated one from the Materials Project"}, "values": {"mean_charges_e": {"Li": 0.83, "Rh": -0.8, "Si": 0.77}, "mean_basin_volumes_Å3": {"Li": 2.6, "Rh": 17.2, "Si": 10.4}}, "ground_state": {"method": "r²SCAN", "program": "our DFT code", "energy_above_hull_meV_per_atom": 0, "magnetic_order": "none"}, "run_times": {"this_property": ["Our DFT code, r²SCAN single point with Bader charges (4 atoms, 16×16×16 k-mesh): 14 s on 4 vCPUs (Intel Xeon)."]}}